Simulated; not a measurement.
{"formula": "Sc4MgRu", "space_group": "P4/mmm", "property": "electric field gradients and quadrupole couplings", "method": {"name": "r²SCAN", "program": "dft", "known_error": "In our tests on 74 crystals, none a known magnet or with a U, 83 quadrupole couplings lay typically 10% from the measured ones, but small ones can be far off, and in four salts with nearly degenerate d orbitals Fe's Mössbauer splittings were mostly 1.6 to 3 times too large."}, "notes": ["The gradients are for atoms at rest. Vzz is the tensor's principal value of largest size. A coupling is the size of eQVzz/h, for the isotope's tabulated quadrupole moment Q (Stone, IAEA, INDC(NDS)-0833, 2021). A site's number counts its element's sites in the structure's order.", "The gradients are those of the magnetic state, whose order, uneven filling of the orbitals or slight distortion can give a site a gradient or an asymmetry that the structure's symmetry forbids. Where it makes a site's atoms differ, the largest is given. An NQR line leaves out the hyperfine field of that order, which would split it.", "The remaining notes are on the crystal's structure and ground state.", "r²SCAN can give a metal moments that are too large, or that the real one lacks, and can choose the wrong order."], "caution": "Some of these results are doubtful; see the notes after them.", "values": {"sites": {"Sc1": {"Vzz_1e21_V_per_m2": 1.44, "asymmetry": 0.0, "Vzz_axis": "along c (towards a neighbouring Sc)", "isotope": "45Sc", "quadrupole_coupling_size_MHz": 7.65, "highest_NQR_line_MHz": 1.64}, "Sc2": {"Vzz_1e21_V_per_m2": 1.35, "asymmetry": 0.0, "Vzz_axis": "along c", "isotope": "45Sc", "quadrupole_coupling_size_MHz": 7.19, "highest_NQR_line_MHz": 1.54}, "Mg": {"Vzz_1e21_V_per_m2": -0.78, "asymmetry": 0.0, "isotope": "25Mg", "quadrupole_coupling_size_MHz": 3.77, "highest_NQR_line_MHz": 1.13}, "Ru": {"Vzz_1e21_V_per_m2": 2.3, "asymmetry": 0.0, "isotope": "101Ru", "quadrupole_coupling_size_MHz": 25.6, "highest_NQR_line_MHz": 7.67}}}, "structure": {"cell": {"a": 3.273, "c": 12.155}, "sites": [["Sc", "2g", 0, 0, 0.3758], ["Sc", "2h", 0.5, 0.5, 0.1851], ["Mg", "1a", 0, 0, 0], ["Ru", "1d", 0.5, 0.5, 0.5]], "relaxed_in": "r²SCAN", "starting_structure": "a calculated one from the Alexandria database"}, "ground_state": {"method": "r²SCAN", "program": "dft", "energy_above_hull_meV_per_atom": 47, "magnetic_order": "antiferromagnetic"}, "notes_on_the_results": {"notes": ["At Mg and Ru, a coarser mesh of k-points may change the gradient by up to a quarter, or by 0.04 × 10²¹ V/m² where it is small."]}, "run_times": {"this_property": ["r²SCAN single point with electric field gradients, 2 runs (12 atoms, spin-polarised): 24 s (324 k-points) and 43 s (784 k-points) on 16 vCPUs (AMD EPYC)."]}}